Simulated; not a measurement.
{"formula": "SrMgZnF6", "space_group": "P-31c", "property": "point defect", "of": {"defect": "Al on Zn's site"}, "method": {"name": "r²SCAN supercell at one k-point, searched from several starting structures in PBEsol, corrected for its size, and set against HSE06's band edges", "program": "VASP 6.6.1, with our DFT code for the band edges and the permittivity, and pydefect 0.10.1 for the correction"}, "notes": ["Charges from +1 to −1 were calculated, in a supercell of 72 atoms whose images lie 10.4 Å apart. There, at one mean-value k-point, away from Γ, VASP relaxed nine defect structures with PBEsol, and then, with r²SCAN, the best at each charge that the defect held. A relaxation stops, often at its first step in the second functional, once it is predicted to gain under 4 meV more in the first or 8 meV in the second, and that gain is counted. One that runs out of steps may have up to 50 meV left. The size correction (after Kumagai and Oba) uses a static permittivity of 6.3 to 7.4 by axis.", "Only the nearest neighbours are listed, so longer bonds may be left out.", "The remaining notes are on the crystal's structure and ground state.", "The gap of a halide in r²SCAN is typically 25 to 35% too narrow, by our tests."], "caution": "Some of these results are doubtful; see the notes after them.", "structure": {"cell": {"a": 5.268, "c": 10.397}, "sites": [["Sr", "2b", 0, 0, 0], ["Mg", "2c", "1/3", "2/3", 0.25], ["Zn", "2d", "2/3", "1/3", 0.25], ["F", "12i", 0.0065, 0.3696, 0.1439]], "relaxed_in": "r²SCAN", "starting_structure": "a calculated one from the Alexandria database"}, "values": {"stable_charges": null, "transition_levels": null, "formation_energy_with_fermi_level_at_valence_band_top_eV": null, "formation_energy_with_fermi_level_in_mid_gap_eV": null}, "ground_state": {"method": "r²SCAN", "program": "our DFT code", "energy_above_hull_meV_per_atom": 17, "magnetic_order": "none"}, "notes_on_the_results": {"notes": ["The band edges are HSE06's, by our DFT code, 7.9 eV apart. Aligned by the mean electrostatic potential, HSE06's valence-band top lies 1.34 eV below r²SCAN's, and its conduction-band bottom 0.42 eV above r²SCAN's, whose gap is 6.10 eV with the supercell's settings. Unless it is said below, a deep level stays put while those edges move, so its depth changes by that edge's shift.", "The defect's levels aren't settled, since at a charge of −1 the whole cell rearranged. Started from the same rearrangement, the perfect supercell gains nothing that matters in PBEsol, so the rearrangement is the defect's own, and reaches too far for this cell.", "The study goes on without counting those runs of the defect, so none of the numbers below is settled. That leaves no calculated state at a charge of −1, though one there may be stable. It may lie far lower, so any formation energy below may be far too high, and any charge beyond those that were calculated is a guess. As the Fermi level rises through the gap, the defect's charge goes from +1 to 0. (+1/0) lies 6.29 eV above the valence-band top and 1.57 eV below the conduction-band bottom: its electron traps itself on a single Zn (one with 6 F neighbours). That comes from the closed shell's own orbital, counted from the band edge, which avoids the self-interaction that spreads such a carrier. This level moves with that edge, so HSE06's shift is no part of its depth.", "At a charge of +1, it has 6 F at 1.83 Å, where Zn had 6 F at 2.03 Å. At a charge of 0 the defect has the trapped electron. 56% of its orbital is on one Zn, with 31% in all on four F nearby. The Zn's 6 bonds to F, of 2.03 to 2.06 Å, lengthen by between 0.12 and 0.43 Å.", "Formation energy, not settled: −0.68 eV with the Fermi level in mid-gap (−4.61 eV at the valence-band top and 1.68 eV at the conduction-band bottom), under the conditions of growth that favour the defect most, with chemical potentials, counted from the elements at 0 K, of −4.01 eV for Al and 0.00 eV for Zn, in equilibrium with elemental Zn, solid SrF₂ from the Materials Project, solid ZnF₂ from the Materials Project and solid SrAlF₅ from the Materials Project. Where the energy is below zero, the defect would form until it had moved the Fermi level. These energies put the crystal 17 meV per atom above its competing phases of other formulas, which is within the functional's error, so it is taken as level with them, which narrows the chemical potentials' range or fixes them.", "At a charge of 0 the defect can capture a hole from the valence-band top, which frees 6.29 eV. Its luminescence isn't settled, since its levels aren't, so these numbers are only for information. The atoms then move, by 5.4 amu^½ Å in mass-weighted distance, and give 2.78 eV to phonons, so the emission peaks at 3.51 eV. Of that relaxation, 0.56 eV is the correction for the cell's size, mostly for the ions' polarisation beyond it. The motion and its forces are only those within the cell. By the forces that set off that motion, the phonons' mean energy is 37 meV, and so the Huang–Rhys factor is 74. That makes the band 0.76 eV wide at half its height in the cold, and 0.96 eV at 300 K. The two states' parabolas cross 1.1 eV up, which is the classical barrier to capture without light. Any error in HSE06's gap passes into these energies.", "At a charge of −1 at least one starting structure didn't settle, or rearranged the whole cell, and is left out.", "These further numbers aren't settled. A state at a charge of −1 isn't counted, since the whole cell rearranged. If it is counted, then by r²SCAN's own states, at +1 and −1, without the trapped one, (+1/−1) lies 0.14 eV below the conduction-band bottom."], "on_the_method": {"known_error": "Twenty donors' levels were 0.15 eV from measured ones on average, but the seven deeper than 0.1 eV were 0.4 off and the worst 1.4; formation energies were 0.5 eV off for Schottky and Frenkel pairs, nearly all in halides, and a like calculation of neutral oxygen vacancies was 0.8 eV off."}}, "run_times": {"this_property": ["Our DFT code, r²SCAN single point (18 atoms, 48 k-points): 7 s on 4 vCPUs (Intel Xeon).", "Our DFT code, HSE06 single point with band energies (18 atoms, 32 k-points, bands at 1 k-point): 26 s on 16 vCPUs (AMD EPYC).", "Our DFT code, r²SCAN single point with band energies (18 atoms, 75 k-points, bands at 4 k-points): 9 s on 4 vCPUs (Intel Xeon).", "Our DFT code, r²SCAN DFPT Γ-point phonons, permittivity and Born charges with their ground state (18 atoms, 48 k-points, further k-points of its own for the field's response): 34 s on 16 vCPUs (AMD EPYC).", "pydefect, finite-size charge corrections, 14 runs: 2 to 4 s each on 4 vCPUs (AMD EPYC), summing to 46 s.", "Its runs, timed or not, include those on the perfect crystal, and any on an element, but not those behind its hull of competing phases."]}}